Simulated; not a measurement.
{"formula": "Nb5Mo", "space_group": "Cmmm", "property": "electric field gradients and quadrupole couplings", "method": {"name": "r²SCAN", "program": "dft", "known_error": "In our tests on 74 crystals, 83 quadrupole couplings of various elements lay typically 10% from the measured ones, and within 25% four times in five, though small ones can be far off."}, "notes": ["The gradients are for atoms at rest. Vzz is the tensor's principal value of largest size. A coupling is the size of eQVzz/h, for the isotope's tabulated quadrupole moment Q (Stone, IAEA, INDC(NDS)-0833, 2021). A site's number counts its element's sites in the structure's order."], "caution": "Some of these results are doubtful; see the notes after them.", "structure": {"cell": {"a": 4.602, "b": 14.012, "c": 3.266}, "sites": [["Nb", "2a", 0, 0, 0], ["Nb", "4i", 0, 0.3384, 0], ["Nb", "4j", 0, 0.1678, 0.5], ["Mo", "2c", 0.5, 0, 0.5]], "relaxed_in": "r²SCAN", "starting_structure": "a calculated one from the Alexandria database"}, "values": {"sites": {"Nb1": {"Vzz_1e21_V_per_m2": -3.21, "asymmetry": 0.28, "Vzz_axis": "along a", "isotope": "93Nb", "quadrupole_coupling_size_MHz": 24.9, "highest_NQR_line_MHz": 4.12}, "Nb2": {"Vzz_1e21_V_per_m2": 2.4, "asymmetry": 0.55, "Vzz_axis": "along a", "isotope": "93Nb", "quadrupole_coupling_size_MHz": 18.6, "highest_NQR_line_MHz": 3.02}, "Nb3": {"Vzz_1e21_V_per_m2": -1.03, "asymmetry": 0.02, "Vzz_axis": "along b", "isotope": "93Nb", "quadrupole_coupling_size_MHz": 7.98, "highest_NQR_line_MHz": 1.33}, "Mo": {"Vzz_1e21_V_per_m2": 0.76, "asymmetry": 0.73, "isotope": "95Mo", "quadrupole_coupling_size_MHz": 0.402, "highest_NQR_line_MHz": 0.111}}}, "ground_state": {"method": "r²SCAN", "program": "dft", "energy_above_hull_meV_per_atom": 13, "magnetic_order": "none"}, "notes_on_the_results": {"notes": ["At Nb3, a coarser mesh of k-points changes the gradient by 8%.", "By Löwdin's projections, Nb1's d orbitals hold 4.27 electrons, and dxy + dx²−y² − (dxz + dyz)/2 − dz² is +0.03, with z along the axis of Vzz; Nb2's d orbitals hold 4.34 electrons, and dxy + dx²−y² − (dxz + dyz)/2 − dz² is −0.05, with z along the axis of Vzz; Nb3's d orbitals hold 4.34 electrons, and dxy + dx²−y² − (dxz + dyz)/2 − dz² is +0.04, with z along the axis of Vzz. These counts move charge from anions to cations, so they compare only between sites with like neighbours, and to about 0.03 electron. A positive imbalance makes Vzz more positive, but uneven p orbitals, which aren't counted, often outweigh it.", "At Mo, a coarser mesh of k-points may change the gradient by up to a quarter, or by 0.04 × 10²¹ V/m² where it is small.", "The remaining notes are on the crystal's structure and ground state.", "Another structure of this formula, one from Alexandria in space group P4/mmm, lies 6 meV per atom below the crystal."]}, "run_times": {"this_property": ["r²SCAN single point with electric field gradients (6 atoms, 3,900 k-points): 12 s on 16 vCPUs (AMD EPYC).", "r²SCAN single point with electric field gradients (6 atoms, 1,800 k-points): 22 s on 4 vCPUs (AMD EPYC).", "r²SCAN single point (6 atoms, 864 k-points): 17 s on 4 vCPUs (AMD EPYC).", "Together these used 5.8 vCPU-minutes."]}}